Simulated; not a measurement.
{"formula": "MnPt5Ge", "space_group": "P4/mmm", "property": "plasma frequency and Fermi velocity", "method": {"name": "r²SCAN", "program": "The DFT code and BoltzTraP2 26.3.1", "known_error": "In our tests on 28 metals, its plasma frequencies missed the measured ones by 13% in the median and were mostly too high, most of all in the magnets Fe and FeSn, at 1.7 and 2.6 times the measured."}, "notes": ["BoltzTraP2 interpolated the bands from 1155 irreducible k-points. The sums over the Fermi surface are at 300 K, without spin–orbit coupling. The plasma frequency is Drude's, unscreened. All electrons are taken to have one mean free path λ, which isn't calculated. Correlations that make electrons heavier are left out.", "These are the figures of the magnetic order that is given, and can change much with that order.", "The remaining notes are on the crystal's structure and ground state.", "r²SCAN can give a metal moments that are too large, or that the real one lacks, and can choose the wrong order."], "structure": {"cell": {"a": 3.921, "c": 7.151}, "sites": [["Mn", "1a", 0, 0, 0], ["Pt", "1c", 0.5, 0.5, 0], ["Pt", "4i", 0, 0.5, 0.2776], ["Ge", "1d", 0.5, 0.5, 0.5]], "relaxed_in": "r²SCAN", "starting_structure": "a calculated one, made by putting other elements into a structure from the Materials Project or the Crystallography Open Database and relaxing it with the learned potential PET-OMat"}, "values": {"plasma_frequency_eV": 5.2, "rms_fermi_velocity_1e5_m_per_s": 5.44, "resistivity_times_mean_free_path_1e-16_ohm_m2": 11.5, "lowest_plasma_frequency_eV": 4.76, "highest_plasma_frequency_eV": 5.4, "resistivity_times_mean_free_path_along_best_axis_1e-16_ohm_m2": 10.9, "resistivity_times_mean_free_path_along_worst_axis_1e-16_ohm_m2": 12.8, "spin_polarisation_of_current_percent": 26}, "ground_state": {"method": "r²SCAN", "program": "dft", "energy_above_hull_meV_per_atom": 0, "magnetic_order": "ferromagnetic"}, "notes_on_the_results": {"notes": ["The plasma frequency is 5.40 eV in the ab plane and 4.76 along c, with a root mean square of 5.20.", "The resistivity times λ is 10.9 × 10⁻¹⁶ Ω m² in the ab plane and 12.8 along c, with a harmonic mean of 11.5.", "The mean plasma frequency is 4.12 eV for the majority spin and 3.17 eV for the minority spin, which add in squares. In these sums the two spins have 0.31 and 0.24 states per eV and atom, with root-mean-square velocities of 5.72 and 5.05 × 10⁵ m/s. With one relaxation time, the current's spin polarisation is 26%, in favour of the majority spin."]}, "run_times": {"this_property": ["r²SCAN single point with band energies, 8 runs (7 atoms, 810 k-points, spin-polarised): from 12 s (bands at 75 k-points) to 23 s (bands at 320 k-points) on 16 vCPUs (AMD EPYC), summing to 2.5 min.", "BoltzTraP2, band interpolation and Boltzmann transport, 4 runs (7 atoms): from 14 s (10 bands, 75 irreducible k-points) to 23 s (11 bands, 1,155 irreducible k-points) on 4 vCPUs (AMD EPYC), summing to 68 s.", "Together these used 44 vCPU-minutes."]}}